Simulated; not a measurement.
{"reaction": "HfEt(OMe)3 → HfH(OMe)3 + C2H4", "what": "β-Hydride elimination from Et in ethyltrimethoxohafnium, in the gas", "ligands": {"Et": "ethyl", "OMe": "methoxo"}, "about": "Each species is calculated as one uncharged molecule in vacuum, in its lowest form found, whatever its form in a real solid, liquid or vapour. Molecules are chosen to fill series, and some have never been made.", "series": ["β-Hydride elimination from Et in MEt(OMe)3, in the gas", "β-Hydride elimination from X in Hf(OMe)3X, in the gas", "β-Hydride elimination from Et in HfEtZ3, in the gas"], "method": {"program": "The DFT code, in Gaussian basis sets, with all electrons and scalar relativity (X2C).", "structures": "Shapes, conformers and spins were searched with the learned potential OrbMol-v2. The lowest few of each spin were then relaxed in PBE0-D3(BJ), which also gave the harmonic vibrations. That used x2c-TZVPPall on C and H, and the energies' basis on other atoms.", "energies": "Single points on those structures, each with a search for lower electronic states, in x2c-TZVPPall (quadruple zeta from K on) with added diffuse functions, and with no counterpoise correction. Open shells are unrestricted, and so is a singlet where that lowers it. Each species has the spin that is lowest in ωB97M-V, which is the main method. ωB97M(2) is a double hybrid.", "CCSD(T)": "On restricted Hartree–Fock orbitals, in x2c-TZVPPall, plus MP2's change on going to x2c-QZVPPall with added diffuse functions. Hf to Hg instead have cc-pwCVTZ-PP and cc-pwCVQZ-PP, with core potentials. The valence is correlated, with any shells just under it, and the rest is frozen. It isn't extrapolated to a complete basis.", "thermal_terms": "An ideal gas at 1 bar, of rigid rotors with PBE0-D3(BJ)'s unscaled harmonic vibrations. The entropy of modes under about 100 cm⁻¹ is damped by Grimme's formula. Only one conformer counts, so entropies and free energies of floppy molecules are rough. All the methods share these terms, and the spin–orbit shift.", "charges_and_bond_orders": "Intrinsic charges and spin populations come from the DFT code's own form of intrinsic atomic orbitals, and bond orders are Wiberg–Mayer indices in similar orbitals.", "spin_orbit_coupling": "Its shift is that of self-consistent two-component PBE0, in a triple-zeta basis with spin–orbit core potentials on heavy atoms. A light degenerate radical has its first-order lowering instead, and a free F, Cl or Br atom has its hydride's shift plus that lowering (an atom's from the DFT code's built-in PBE atom)."}, "check_against_measurements": "This kind of step is unchecked, as the check had no such case. On 16 measured enthalpies of reductive elimination (of H2, CH4, SiH4 or a halogen, mostly from groups 13 and 14), ωB97M-V is off by a mean of 11 kJ/mol (3.7%), and passes the marks that were set beforehand.", "check_of_the_search": "Of 139 random reactions that were searched again, with 2.5 times the effort and other random starts, 0 of 263 species and 2 of 32 saddles came out over 4 kJ/mol lower. The largest fall in a barrier was 41 kJ/mol (13%). The reaction enthalpies moved by a mean of 0.1 kJ/mol (0.04%). That leaves out 1 whose repeat hadn't ended.", "products_less_reactants": {"enthalpy_at_298_K_kJ_per_mol": {"ωB97M-V": 114.4, "PBE0-D3(BJ)": 129.7, "r²SCAN-D4": 124.2, "ωB97M(2)": 117.7, "CCSD(T)": 112.9}, "agreement": "The 5 values agree on its sign. They span 17 kJ/mol, or 15% of ωB97M-V's.", "its_parts_kJ_per_mol": {"ωB97M-V electronic energy": 129.6, "spin–orbit shift": 0.0, "PBE0-D3(BJ) zero-point energy": -15.8, "heating to 298 K": 0.6}, "PBE0-D3(BJ)_entropy_at_298_K_J_per_mol_K": 141, "ωB97M-V_Gibbs_energy_at_1_bar_kJ_per_mol": {"298 K": 72, "500 K": 42, "700 K": 11}, "D3(BJ)_dispersion's_part_of_PBE0's_value_kJ_per_mol": 9.8}, "barrier": {"path": "One step, in the reactant's spin, in which a hydrogen moves from the ligand's β carbon to the centre, through a four-membered ring. No other mechanism was searched, and one may be faster.", "search": "It's the lowest found in 40 tries with the learned potential OrbMol-v2, refined in PBE0-D3(BJ). Only the potential's own saddle, which lies close by, was followed downhill to both sides.", "check_against_measurements": "This reaction counts as unchecked, as the check had too few cases like it. A check on 9 measured activation energies (of β-hydride elimination from alkyls of B, Al and Ga, and of the decay of SiH4, Si2H6 and GeH4) missed its marks, as only 5 gave a saddle in PBE0. With ωB97M-V added for such saddles, 9 of the same cases give one, and ωB97M-V is off by a mean of 10 kJ/mol (6.3%), and most on Si2H6, whose saddle lies under its products. Its changes between like molecules are 83% off, and too few are clear for a verdict.", "from_the_separate_reactants_to_the_saddle_without_tunnelling": {"enthalpy_at_298_K_kJ_per_mol": {"ωB97M-V": 149.0, "PBE0-D3(BJ)": 149.0, "r²SCAN-D4": 139.5, "ωB97M(2)": 150.9, "CCSD(T)": 151.7}, "agreement": "The 5 values agree on its sign. They span 12 kJ/mol, or 8% of ωB97M-V's.", "its_parts_kJ_per_mol": {"ωB97M-V electronic energy": 162.2, "spin–orbit shift": 0.1, "PBE0-D3(BJ) zero-point energy": -11.0, "heating to 298 K": -2.3}, "PBE0-D3(BJ)_entropy_at_298_K_J_per_mol_K": -16, "ωB97M-V_Gibbs_energy_at_1_bar_kJ_per_mol": {"298 K": 154, "500 K": 156, "700 K": 159}, "D3(BJ)_dispersion's_part_of_PBE0's_value_kJ_per_mol": -1.9}, "saddle_in_PBE0-D3(BJ)": {"imaginary_wavenumber_cm⁻¹": 341, "breaking": [{"bond": "C–H", "length_Å": 1.757, "order": 0.28}, {"bond": "Hf–C", "length_Å": 2.503, "order": 0.32}], "forming": [{"bond": "Hf–H", "length_Å": 1.905, "order": 0.5}], "moving_hydrogen's_intrinsic_charge_e": -0.24, "centre's_intrinsic_charge_e": 1.45, "atoms_Å": "Hf 0.000 0.000 0.000; C 2.406 -0.919 -0.635; C 1.987 -1.408 0.576; H 2.345 -1.524 -1.531; H 1.268 0.170 -1.412; H 3.122 -0.110 -0.692; H 2.291 -0.931 1.499; H 1.499 -2.372 0.643; C 0.149 1.774 2.754; O 0.292 0.992 1.620; H 1.055 1.729 3.369; H -0.691 1.432 3.368; H -0.029 2.821 2.487; C -1.482 2.014 -2.081; O -1.097 1.188 -1.038; H -2.407 1.651 -2.542; H -1.662 3.033 -1.721; H -0.709 2.057 -2.856; C -2.247 -2.340 0.017; O -1.078 -1.595 0.054; H -2.066 -3.314 -0.450; H -3.026 -1.827 -0.558; H -2.631 -2.518 1.028"}}, "rates": {"method": "Transition-state theory for this one path, with no tunnelling or recrossing. It's capped where the step or its reverse would outrun the collisions of hard spheres 5 Å across. It's the forward rate alone, in the high-pressure limit, so a small molecule at a reactor's pressure can be far slower, and a surface far faster. The rates aren't checked against measurements, and an error of 10 kJ/mol changes one 8-fold at 300 °C. The methods share their entropies, whose error can be tenfold too, and isn't in the spread.", "200 °C": {"log10_of_the_rate_per_s": {"ωB97M-V": -4.2, "PBE0-D3(BJ)": -4.2, "r²SCAN-D4": -3.2, "ωB97M(2)": -4.4, "CCSD(T)": -4.5}, "spread_across_methods_in_powers_of_ten": 1.3, "in_ωB97M-V": {"set_by": "the saddle", "ΔH_kJ_per_mol": 148, "log10_of_the_prefactor_of_exp(−ΔH/RT)_per_s": 12.2}}, "300 °C": {"log10_of_the_rate_per_s": {"ωB97M-V": -1.3, "PBE0-D3(BJ)": -1.3, "r²SCAN-D4": -0.4, "ωB97M(2)": -1.4, "CCSD(T)": -1.5}, "spread_across_methods_in_powers_of_ten": 1.1, "in_ωB97M-V": {"set_by": "the saddle", "ΔH_kJ_per_mol": 148, "log10_of_the_prefactor_of_exp(−ΔH/RT)_per_s": 12.3}}, "400 °C": {"log10_of_the_rate_per_s": {"ωB97M-V": 0.8, "PBE0-D3(BJ)": 0.8, "r²SCAN-D4": 1.6, "ωB97M(2)": 0.7, "CCSD(T)": 0.6}, "spread_across_methods_in_powers_of_ten": 0.9, "in_ωB97M-V": {"set_by": "the saddle", "ΔH_kJ_per_mol": 148, "log10_of_the_prefactor_of_exp(−ΔH/RT)_per_s": 12.3}}}, "species": [{"species": "HfEt(OMe)3", "name": "ethyltrimethoxohafnium", "formula": "C5H14HfO3", "spin": "singlet", "starts_relaxed": {"by the learned potential": 32, "by DFT, until clearly higher": 1}, "in_PBE0-D3(BJ)": {"bonds_to_the_centre": [{"ligand": "Et", "count": 1, "distances_Å": {"Hf–C": 2.224}, "bond_order": 0.82, "relaxed_force_constant_N_per_m": 186, "ligand's_intrinsic_charge_e": -0.41}, {"ligand": "OMe", "count": 3, "distances_Å": {"Hf–O": 1.911}, "bond_order": 1.01, "relaxed_force_constant_N_per_m": 406, "ligand's_intrinsic_charge_e": -0.37}], "angles_degrees": {"C–Hf–O": [104, 105], "O–Hf–O": [114]}, "centre's_charge_e": {"intrinsic": 1.52, "Bader": 2.55}, "dipole_moment_D": 1.77, "highest_filled_level_eV": -6.57, "orbital_gap_eV": 6.24, "zero_point_energy_kJ_per_mol": 492.3, "entropy_at_298_K_J_per_mol_K": 548, "strongest_harmonic_infrared_bands_[cm⁻¹,km/mol]": [[499, 83], [1224, 1318], [1269, 150], [3006, 403], [3074, 256]], "atoms_Å": "Hf 0.000 0.000 0.000; C 2.296 -1.304 -1.745; C 2.094 -0.645 -0.380; H 1.673 -2.195 -1.858; H 2.031 -0.626 -2.561; H 3.332 -1.616 -1.916; H 2.753 0.228 -0.281; H 2.397 -1.333 0.420; C -0.094 1.432 2.964; O 0.027 0.814 1.729; H 0.804 1.262 3.566; H -0.954 1.039 3.516; H -0.227 2.513 2.849; C -0.779 2.104 -2.412; O -0.387 1.218 -1.421; H -1.734 1.800 -2.854; H -0.895 3.115 -2.009; H -0.031 2.140 -3.211; C -1.855 -2.720 -0.115; O -1.020 -1.614 -0.078; H -1.267 -3.642 -0.158; H -2.504 -2.690 -0.997; H -2.490 -2.762 0.776"}}, {"species": "HfH(OMe)3", "name": "hydridotrimethoxohafnium", "formula": "C3H10HfO3", "spin": "singlet", "starts_relaxed": {"by the learned potential": 32, "by DFT, until clearly higher": 1}, "in_PBE0-D3(BJ)": {"bonds_to_the_centre": [{"ligand": "H", "count": 1, "distances_Å": {"Hf–H": 1.851}, "bond_order": 0.82, "relaxed_force_constant_N_per_m": 164, "ligand's_intrinsic_charge_e": -0.36}, {"ligand": "OMe", "count": 3, "distances_Å": {"Hf–O": 1.904}, "bond_order": 1.02, "relaxed_force_constant_N_per_m": 418, "ligand's_intrinsic_charge_e": -0.36}], "angles_degrees": {"H–Hf–O": [105], "O–Hf–O": [113]}, "centre's_charge_e": {"intrinsic": 1.45, "Bader": 2.54}, "dipole_moment_D": 2.69, "highest_filled_level_eV": -7.58, "orbital_gap_eV": 7.27, "zero_point_energy_kJ_per_mol": 342.3, "entropy_at_298_K_J_per_mol_K": 470, "strongest_harmonic_infrared_bands_[cm⁻¹,km/mol]": [[576, 304], [1221, 1328], [1696, 309], [3013, 320], [3082, 204]], "atoms_Å": "Hf 0.000 0.000 0.000; H -0.645 -1.471 -0.921; C 1.922 -1.091 2.434; O 1.100 -0.710 1.383; H 2.919 -0.651 2.329; H 1.503 -0.771 3.393; H 2.029 -2.180 2.454; C -2.576 1.659 1.191; O -1.543 0.902 0.658; H -2.684 2.606 0.652; H -2.390 1.884 2.247; H -3.521 1.114 1.119; C 1.710 1.853 -2.109; O 0.972 1.016 -1.285; H 2.730 1.973 -1.730; H 1.768 1.435 -3.118; H 1.248 2.843 -2.174"}}, {"species": "C2H4", "name": "ethylene", "formula": "C2H4", "smiles": "C=C", "spin": "singlet"}], "run_times": ["search over shapes, conformers and spins, with the learned potential OrbMol-v2, 3 runs (6 to 23 atoms): 14 to 128 s each on 4 vCPUs (AMD EPYC).", "PBE0-D3(BJ) relaxations and vibrations, in the DFT code, 2 runs (17 to 23 atoms): 128 to 379 s each on 8 vCPUs (AMD EPYC).", "single points in four functionals, with PBE0's charges and bond orders, in the DFT code, 3 runs (17 to 23 atoms): 82 to 207 s each on 8 vCPUs (AMD EPYC).", "PBE0-D3(BJ) relaxations and vibrations, in the DFT code (6 atoms): 10 s on 4 vCPUs (AMD EPYC).", "single points in four functionals, with PBE0's charges and bond orders, in the DFT code (6 atoms): 17 s on 4 vCPUs (AMD EPYC).", "PBE0 single points without and with spin–orbit coupling, in the DFT code, 3 runs (17 to 23 atoms): 7 to 28 s each on 8 vCPUs (AMD EPYC).", "CCSD(T) in a triple-zeta basis, and MP2 in a quadruple-zeta one, in the DFT code, 2 runs (23 atoms): 27 to 31 s each on one H200.", "CCSD(T) in a triple-zeta basis, and MP2 in a quadruple-zeta one, in the DFT code (17 atoms): 307 s on 16 vCPUs (AMD EPYC).", "PBE0 single points without and with spin–orbit coupling, in the DFT code (6 atoms): 3 s on 4 vCPUs (AMD EPYC).", "CCSD(T) in a triple-zeta basis, and MP2 in a quadruple-zeta one, in the DFT code (6 atoms): 5 s on 4 vCPUs (AMD EPYC).", "search for the saddle point, with the learned potential OrbMol-v2 (23 atoms): 578 s on 4 vCPUs (AMD EPYC).", "PBE0-D3(BJ) saddle search and vibrations, in the DFT code (23 atoms): 361 s on 8 vCPUs (AMD EPYC)."]}